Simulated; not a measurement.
{"material": "amorphous SiO₂/largely crystalline HfO₂ with an oxide layer of 50% Ge and 50% Tl", "family": "dipole layers between amorphous silica and largely crystalline hafnia", "design": {"dopant": "Tl", "codopant": "Ge", "share": 50}, "added_cations_1e14_per_cm2": {"Ge": 3.63, "Tl": 3.63}, "method": "Learned potentials made this structure. NEP89 quenched the two films, and PET-MAD relaxed them, and then, with every mass set to 25 u, melted the middle of the stack at 5000 K, held it at 3200 K for 4.5 ps, cooled it to 1400 K in 9 ps and then to 100 K, and relaxed it. r²SCAN at 500 eV (PAW, Γ point, dipole correction) then relaxed it for up to 12 steps, towards 0.12 eV/Å. Atoms tagged 0 stayed where the potentials put them, and those tagged 2 moved as one body. The undoped stacks' and crystalline oxides' values were calculated beforehand in the DFT code, with the same PAW files. A threshold shift is the vacuum step of a blank, which is the same stack with a layer of HfO₂, less this stack's.", "check_against_measurements": "This method missed its check: for six elements, differences between mean shifts were 0.32 V off, where 0.25 was allowed and predicting no change gives 0.44. That supports a large change's direction, and not its size. The other quantities are unchecked. No measured shift was compared for Ge. No measured shift was compared for Tl.", "limits": "There is no silicon channel, gate metal or fixed charge, and the layer was put at the interface by hand. The potentials have no explicit long-range electrostatics. PET-MAD's energies favour large dipoles more than r²SCAN's do, so it probably exaggerates differences between layers. The slab's free faces can set its gap. The melt's height is fixed by an assumed volume for each oxide, which the added thickness mostly repeats.", "note": "This is one small glass. Its step scatters from glass to glass by 0.6 to 1.2 V, depending on the layer, so only the mean of many is a prediction. A state's shares are as the DFT code divides it among the atoms, and another division would give other shares.", "zero_of_the_shifts": "The blank only adds HfO₂ to HfO₂, which should shift nothing, yet its vacuum step lies 0.26 ± 0.05 V from that of the stack with no layer, for an unknown cause. So the zero of these shifts is unsure by about that much, and those from the blank were mostly more negative than the measured ones.", "threshold_shift_of_all_cells_V": {"mean": -0.809, "standard_error": 0.084, "cells": 128, "mean_from_the_stack_with_no_layer": -0.544}, "r2SCAN": {"vacuum_step_hafnia_less_silica_eV": 0.58, "slab_gap_eV": 3.185, "highest_filled_state_shares": {"O": 0.7, "Si": 0.01, "Hf": 0.02, "Tl": 0.26, "Ge": 0.01}, "lowest_empty_state_shares": {"O": 0.48, "Si": 0.18, "Hf": 0.0, "Tl": 0.34, "Ge": 0.0}, "threshold_shift_V": -2.357, "largest_force_left_eV_per_angstrom": 0.07, "dopants": {"Ge": {"effective_coordination_number": 3.95, "oxygen_bond_angstrom": 1.747, "share_of_its_oxygens_on_Si": 0.67, "share_of_its_oxygens_on_Hf": 0.2}, "Tl": {"effective_coordination_number": 4.2, "oxygen_bond_angstrom": 2.773, "share_of_its_oxygens_on_Si": 0.63, "share_of_its_oxygens_on_Hf": 0.32}}, "Si_O_Si_bridges": 42, "oxygens_on_one_Si": 13, "O_O_bonds": 0}, "structure_from_the_learned_potentials": {"cell_angstrom": [10.5, 10.5, 30.0], "elements": "O O Si O Si Si Si O O O O Si O O O O O O O Si O Si O Si O Si Si O O Si O Si O O O O O Si O O Si O Si Si O O Si O O O O Si Si O O O Si O Si O O O O O O O O Si O Si Si O O O O O Hf O O Hf Hf Hf O O Hf O O O O O Hf O O Hf Hf Hf Hf O O O O O Hf O Hf O O O Hf O O O O O O O Hf Hf Hf Hf Hf O Hf Hf O O O O O O Hf O O Hf O O O Hf O O Hf O O O O Tl Ge Tl O Ge O O O O O O Ge O Tl Ge O Tl", "tags": "101011100100100101101010100100100100001110111010000001001110011101100010112121111111211222211212121111211221211222221111112121111111211112211111111111111111111111", "positions_angstrom": [[4.707, 8.014, 14.99], [4.858, 1.587, 7.891], [4.936, 6.78, 9.811], [4.294, 5.002, 6.97], [1.487, 2.27, 10.613], [3.33, 0.741, 14.569], [3.284, 6.102, 12.128], [9.667, 4.363, 6.374], [8.791, 8.791, 8.517], [2.981, 1.587, 10.276], [9.619, 6.216, 8.037], [8.195, 3.984, 6.995], [4.017, 5.783, 10.702], [8.882, 0.385, 5.423], [7.023, 5.058, 6.639], [0.455, 2.954, 9.49], [2.601, 3.229, 6.158], [2.702, 8.291, 16.186], [0.66, 0.979, 11.13], [2.325, 1.642, 6.259], [10.256, 2.36, 13.521], [7.65, 1.052, 6.269], [1.572, 7.32, 14.349], [9.894, 7.629, 8.774], [3.554, 7.532, 12.86], [5.708, 5.776, 7.226], [1.197, 8.036, 6.498], [2.358, 1.942, 13.993], [0.794, 8.129, 8.095], [0.125, 5.529, 6.944], [5.675, 7.627, 10.996], [8.999, 10.402, 8.523], [2.305, 1.253, 7.862], [3.56, 4.861, 13.134], [0.942, 1.291, 5.516], [7.701, 0.554, 7.821], [5.988, 5.991, 8.814], [3.509, 1.893, 8.769], [8.868, 2.44, 10.962], [5.773, 5.937, 13.323], [4.811, 4.858, 14.192], [0.524, 9.231, 5.645], [6.474, 7.065, 12.364], [3.11, 8.184, 14.561], [1.688, 6.059, 11.824], [8.339, 3.732, 8.592], [1.246, 2.974, 13.432], [3.242, 3.494, 8.778], [4.696, 9.592, 7.335], [5.389, 7.23, 6.565], [7.774, 2.646, 6.216], [4.857, 0.524, 6.634], [4.173, 8.086, 7.242], [9.603, 4.874, 10.651], [3.883, 7.493, 8.736], [3.593, 0.827, 5.65], [9.435, 3.513, 9.846], [9.77, 0.458, 15.56], [9.28, 6.263, 11.392], [1.544, 5.079, 7.604], [6.196, 0.616, 5.735], [9.245, 0.074, 12.6], [7.593, 1.684, 13.704], [9.91, 7.403, 10.392], [0.556, 6.672, 5.877], [8.984, 0.136, 10.07], [1.622, 3.264, 11.862], [10.387, 0.167, 6.003], [2.803, 8.039, 6.382], [2.924, 4.26, 7.373], [9.539, 0.959, 11.302], [10.269, 0.291, 7.613], [5.032, 2.822, 21.326], [8.502, 1.056, 21.779], [6.092, 4.568, 22.754], [6.588, 2.339, 16.202], [1.818, 6.315, 23.73], [5.034, 6.316, 21.318], [2.645, 9.864, 18.322], [1.52, 6.252, 19.988], [6.77, 6.505, 17.974], [6.704, 2.622, 18.157], [6.943, 6.748, 15.994], [8.497, 8.057, 21.776], [9.503, 1.066, 23.508], [9.974, 2.842, 19.15], [3.087, 1.221, 20.036], [6.091, 1.068, 22.761], [8.289, 2.816, 23.855], [3.147, 8.066, 23.692], [6.98, 6.32, 22.135], [2.201, 6.241, 18.044], [3.092, 7.942, 19.952], [1.818, 9.812, 23.734], [4.076, 8.05, 21.834], [6.981, 2.817, 22.136], [1.517, 2.873, 20.022], [8.287, 6.31, 23.851], [7.596, 4.552, 18.108], [1.107, 4.429, 14.186], [8.112, 8.097, 18.064], [0.53, 4.563, 20.579], [9.505, 4.566, 23.495], [5.518, 8.425, 18.073], [3.501, 4.63, 17.692], [3.143, 1.064, 23.681], [0.066, 2.808, 22.792], [4.81, 6.063, 18.122], [6.981, 9.818, 22.139], [8.481, 4.573, 21.736], [2.548, 6.295, 21.87], [8.286, 9.812, 23.861], [0.065, 6.314, 22.795], [0.065, 9.812, 22.803], [6.09, 8.068, 22.762], [0.778, 4.561, 24.568], [4.048, 4.572, 21.81], [4.091, 1.076, 21.857], [6.979, 9.836, 17.907], [9.012, 4.592, 19.759], [3.644, 1.245, 18.074], [4.757, 3.128, 18.155], [9.503, 8.066, 23.504], [9.141, 8.055, 19.818], [3.145, 4.568, 23.68], [0.621, 8.032, 20.531], [3.048, 4.571, 19.904], [2.563, 9.802, 21.861], [3.367, 0.923, 16.147], [7.646, 9.815, 20.086], [3.571, 7.94, 17.934], [5.027, 9.815, 21.317], [0.778, 1.066, 24.577], [9.146, 1.01, 19.819], [7.534, 6.376, 20.067], [4.214, 4.86, 15.688], [7.523, 2.752, 20.111], [1.817, 2.813, 23.728], [0.776, 8.06, 24.575], [8.127, 1.083, 18.048], [1.566, 9.803, 20.028], [0.62, 1.076, 20.528], [10.109, 9.796, 19.128], [2.546, 2.864, 21.882], [5.561, 0.75, 18.385], [1.945, 9.045, 11.418], [6.431, 8.158, 15.086], [6.17, 3.38, 11.38], [4.876, 0.927, 14.034], [0.932, 6.006, 13.429], [9.984, 6.272, 19.124], [2.824, 9.774, 14.025], [2.183, 2.872, 18.049], [7.679, 6.302, 11.568], [9.802, 6.361, 12.925], [6.977, 8.213, 13.374], [9.186, 1.03, 14.094], [6.943, 9.616, 15.893], [10.5, 8.59, 16.264], [6.147, 1.989, 14.61], [5.661, 3.511, 13.852], [10.306, 2.776, 16.593]]}, "structure_after_r2SCAN": {"cell_angstrom": [10.5, 10.5, 30.0], "elements": "O O Si O Si Si Si O O O O Si O O O O O O O Si O Si O Si O Si Si O O Si O Si O O O O O Si O O Si O Si Si O O Si O O O O Si Si O O O Si O Si O O O O O O O O Si O Si Si O O O O O Hf O O Hf Hf Hf O O Hf O O O O O Hf O O Hf Hf Hf Hf O O O O O Hf O Hf O O O Hf O O O O O O O Hf Hf Hf Hf Hf O Hf Hf O O O O O O Hf O O Hf O O O Hf O O Hf O O O O Tl Ge Tl O Ge O O O O O O Ge O Tl Ge O Tl", "tags": "101011100100100101101010100100100100001110111010000001001110011101100010112121111111211222211212121111211221211222221111112121111111211112211111111111111111111111", "positions_angstrom": [[4.611, 8.196, 14.882], [4.858, 1.587, 7.891], [4.95, 6.81, 9.807], [4.294, 5.002, 6.97], [1.471, 2.356, 10.624], [3.259, 0.954, 14.499], [3.248, 6.286, 12.089], [9.667, 4.363, 6.374], [8.791, 8.791, 8.517], [2.956, 1.624, 10.275], [9.619, 6.216, 8.037], [8.195, 3.984, 6.995], [4.034, 5.842, 10.718], [8.882, 0.385, 5.423], [7.023, 5.058, 6.639], [0.437, 3.041, 9.503], [2.601, 3.229, 6.158], [2.62, 8.666, 16.117], [0.645, 1.078, 11.167], [2.325, 1.642, 6.259], [10.142, 2.572, 13.368], [7.65, 1.052, 6.269], [1.596, 7.456, 14.338], [9.894, 7.629, 8.774], [3.492, 7.764, 12.713], [5.708, 5.776, 7.226], [1.197, 8.036, 6.498], [2.208, 2.101, 13.991], [0.794, 8.129, 8.095], [0.125, 5.529, 6.944], [5.655, 7.762, 10.914], [8.999, 10.402, 8.523], [2.305, 1.253, 7.862], [3.481, 5.122, 13.18], [0.942, 1.291, 5.516], [7.701, 0.554, 7.821], [5.988, 5.991, 8.814], [3.509, 1.893, 8.769], [8.812, 2.448, 10.899], [5.733, 6.159, 13.275], [4.772, 5.12, 14.185], [0.524, 9.231, 5.645], [6.437, 7.278, 12.328], [3.024, 8.435, 14.516], [1.654, 6.205, 11.768], [8.339, 3.732, 8.592], [1.152, 3.145, 13.383], [3.242, 3.494, 8.778], [4.696, 9.592, 7.335], [5.389, 7.23, 6.565], [7.774, 2.646, 6.216], [4.857, 0.524, 6.634], [4.173, 8.086, 7.242], [9.477, 4.917, 10.704], [3.883, 7.493, 8.736], [3.593, 0.827, 5.65], [9.404, 3.565, 9.867], [9.643, 0.794, 15.531], [9.247, 6.353, 11.408], [1.544, 5.079, 7.604], [6.196, 0.616, 5.735], [9.152, 0.217, 12.629], [7.467, 1.928, 13.618], [9.936, 7.424, 10.376], [0.556, 6.672, 5.877], [9.061, 0.124, 10.068], [1.637, 3.393, 11.828], [10.387, 0.167, 6.003], [2.803, 8.039, 6.382], [2.924, 4.26, 7.373], [9.52, 1.013, 11.303], [10.269, 0.291, 7.613], [4.924, 3.217, 21.233], [8.379, 1.447, 21.689], [5.974, 4.964, 22.666], [6.46, 2.624, 16.14], [1.699, 6.711, 23.643], [4.925, 6.709, 21.23], [2.554, 10.244, 18.244], [1.409, 6.662, 19.915], [6.683, 6.898, 17.905], [6.608, 3.015, 18.092], [6.882, 7.116, 15.917], [8.374, 8.457, 21.685], [9.384, 1.462, 23.42], [9.884, 3.244, 19.058], [2.972, 1.599, 19.944], [5.972, 1.464, 22.673], [8.17, 3.212, 23.767], [3.028, 8.462, 23.604], [6.862, 6.717, 22.048], [2.115, 6.635, 17.976], [2.987, 8.338, 19.874], [1.699, 10.208, 23.646], [3.966, 8.447, 21.764], [6.862, 3.213, 22.048], [1.416, 3.263, 19.933], [8.168, 6.706, 23.763], [7.514, 4.936, 18.012], [1.034, 4.591, 14.138], [8.028, 8.51, 17.959], [0.423, 4.962, 20.498], [9.386, 4.962, 23.408], [5.439, 8.801, 17.977], [3.41, 5.003, 17.672], [3.024, 1.46, 23.594], [-0.053, 3.204, 22.704], [4.727, 6.45, 18.064], [6.862, 10.214, 22.051], [8.36, 4.976, 21.644], [2.44, 6.687, 21.784], [8.168, 10.208, 23.774], [-0.054, 6.71, 22.707], [-0.054, 10.208, 22.716], [5.972, 8.464, 22.675], [0.659, 4.957, 24.48], [3.94, 4.965, 21.74], [3.979, 1.471, 21.78], [6.878, 10.235, 17.812], [8.92, 4.999, 19.682], [3.56, 1.621, 17.994], [4.669, 3.499, 18.104], [9.384, 8.462, 23.416], [9.042, 8.472, 19.738], [3.026, 4.964, 23.592], [0.511, 8.443, 20.461], [2.946, 4.953, 19.814], [2.458, 10.199, 21.778], [3.401, 1.165, 16.065], [7.553, 10.209, 19.979], [3.484, 8.314, 17.877], [4.921, 10.209, 21.225], [0.659, 1.462, 24.49], [9.046, 1.41, 19.741], [7.437, 6.779, 19.964], [4.205, 5.168, 15.679], [7.43, 3.144, 20.023], [1.698, 3.209, 23.641], [0.658, 8.457, 24.488], [8.036, 1.48, 17.958], [1.473, 10.211, 19.946], [0.506, 1.478, 20.459], [10.025, 10.202, 19.027], [2.438, 3.257, 21.792], [5.472, 1.129, 18.339], [2.191, 9.262, 11.187], [6.32, 8.494, 15.006], [6.133, 3.415, 11.439], [4.768, 1.187, 13.878], [0.935, 6.175, 13.392], [9.89, 6.683, 19.044], [2.754, 9.998, 13.913], [2.092, 3.235, 17.946], [7.663, 6.522, 11.565], [9.787, 6.483, 12.924], [6.867, 8.492, 13.291], [9.062, 1.294, 14.041], [6.746, 10.009, 15.762], [10.416, 8.965, 16.237], [6.028, 2.203, 14.568], [5.572, 3.748, 13.822], [10.108, 3.172, 16.53]]}, "run_times": ["melt and quench of 2 cells with the learned potential PET-MAD, 64 runs (162 atoms): 2,270 to 5,699 s each on 4 vCPUs (AMD EPYC, Intel Xeon).", "r²SCAN relaxation, 128 runs (162 atoms): 89 to 699 s each on 16 vCPUs (AMD EPYC, Intel Xeon).", "HSE06 single point, 4 runs (162 atoms): 408 to 1,136 s each on 16 vCPUs (AMD EPYC, Intel Xeon)."]}